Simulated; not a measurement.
{"material": "amorphous Nb₁O₁.₅₂N₀.₆₅ on 4H-SiC", "family": "amorphous insulators on GaN and silicon carbide", "design": {"channel": "4H-SiC", "host": "Nb", "guest": null, "share": 0.1, "nitrogen": 0.3}, "what": "one cell of amorphous Nb₁O₁.₅₂N₀.₆₅", "formula": "Nb32N20O50", "method": "Quenched from the melt with the learned potential PET-MAD, which also gave the vibrations, and relaxed with its cell in r²SCAN (our DFT code). The gap with vibrations is from one snapshot, so its difference from the gap at rest is noisy. A gap is at Γ. It passes over one filled level for every 20 anions, and up to as many empty ones that are spread over fewer than ten atoms. Our DFT code is version 0.2.0, and VASP is version 6.6.1, in our patched build r10. PET-MAD gives forces in two ways, as the gradient of its energy and by a quicker direct prediction, which needn't agree with it. This cell was quenched with the gradient, and the glasses in the method's own check against measurements with the direct forces. The optical permittivity is from r²SCAN in VASP.", "check_against_measurements": {"summary": "Barriers for holes were compared with 18 photoemission values from three groups, mostly of simple oxides on GaN. A change of insulator within one group's values was 0.63 eV off, against 1.03 eV for predicting no change, but among the metal oxides alone it was hardly better than predicting no change. Barriers for electrons failed the same check (1.6 eV off, no better than no change), and oxynitrides, the interface's own dipole and the other properties are unchecked.", "properties": {"barrier for holes": {"bar": "missed, with an error in a change of 0.63 eV, where 0.5 was allowed and predicting no change gives 1.03", "least_change_taken_as_resolved": "0.65 eV"}}, "failed": {"barrier for electrons": "an error in a change of 1.63 eV, against a bar of 0.50 and 1.60 for predicting no change"}}, "known_limit": "Against 12 measured cases on GaN and SiC, ten of this method's conduction edges were within about 0.8 eV, as often high as low. MgO's was about 3 eV too low, and that of an oxide of Al and Ti 1.5 eV too high. So a change in the barrier for electrons between insulators was no better than predicting none.", "caveats": ["By our own rule, a cell is partly crystallised if its cations' strongest Bragg peak is over half a perfect crystal's. Glassy ones have 0.15 to 0.4 of it, and some lie between.", "The hybrid's gaps of these glasses can miss those of real films by about 2 eV either way. Silica's is 9.9 eV against a measured 8.9 (Afanas'ev and Stesmans, 2000), and MgO's barriers on GaN are 2.3 eV for holes and 0.1 for electrons, against a measured 1.2 and 2.8 (Supardan and colleagues, 2019)."], "quench_ps": 13.8, "partly_crystallised": false, "density_g_cm3": 4.536, "optical_permittivity_zz": 5.882, "gap_ev": {"r2scan": 2.546, "hse06": 3.361, "dielectric_dependent_pbe0": 3.493, "dielectric_dependent_pbe0_with_vibrations": 3.351}, "cations": {"Nb": {"anions_around": 5.688, "median_bond_angstrom": 1.997}}, "largest_force_left_ev_angstrom": 0.034, "structure_from_learned_potential": {"lattice_angstrom": [[11.416, 0.0, 0.0], [0.0, 11.416, 0.0], [0.0, 0.0, 11.416]], "sites_fractional": [["Nb", 0.6825, 0.0457, 0.013], ["Nb", 0.16, 0.4122, 0.323], ["O", 0.0123, 0.687, 0.9029], ["O", 0.7582, 0.7247, 0.914], ["Nb", 0.6875, 0.5744, 0.8557], ["N", 0.2224, 0.9452, 0.392], ["O", 0.8038, 0.9901, 0.4837], ["Nb", 0.9299, 0.8783, 0.4278], ["O", 0.7507, 0.3965, 0.6138], ["O", 0.8531, 0.6245, 0.1022], ["Nb", 0.4999, 0.2462, 0.9691], ["N", 0.7932, 0.7716, 0.4965], ["O", 0.6508, 0.8775, 0.0571], ["Nb", 0.936, 0.8517, 0.8983], ["Nb", 0.3567, 0.2254, 0.5209], ["Nb", 0.8356, 0.7062, 0.6377], ["O", 0.8939, 0.842, 0.0618], ["O", 0.766, 0.5207, 0.402], ["O", 0.0595, 0.9363, 0.8961], ["N", 0.2151, 0.4396, 0.1776], ["Nb", 0.6149, 0.3175, 0.6728], ["O", 0.1086, 0.1859, 0.0338], ["O", 0.9328, 0.3736, 0.0826], ["O", 0.4213, 0.55, 0.4176], ["N", 0.1684, 0.5866, 0.3438], ["O", 0.6567, 0.2256, 0.0091], ["O", 0.6262, 0.9401, 0.7002], ["N", 0.0573, 0.7937, 0.5187], ["Nb", 0.8568, 0.389, 0.4822], ["O", 0.4999, 0.336, 0.5568], ["Nb", 0.9661, 0.5115, 0.9944], ["Nb", 0.4947, 0.0963, 0.2539], ["N", 0.1364, 0.7901, 0.1805], ["Nb", 0.1457, 0.1013, 0.3763], ["Nb", 0.9874, 0.2255, 0.1324], ["O", 0.9688, 0.9075, 0.2773], ["O", 0.0672, 0.245, 0.2867], ["O", 0.9214, 0.088, 0.6821], ["N", 0.4179, 0.1779, 0.114], ["Nb", 0.1745, 0.6261, 0.8827], ["Nb", 0.0501, 0.6244, 0.4586], ["O", 0.6093, 0.4404, 0.7932], ["N", 0.2997, 0.3553, 0.6686], ["O", 0.3106, 0.4985, 0.8648], ["Nb", 0.0563, 0.1671, 0.6348], ["O", 0.8732, 0.1244, 0.1118], ["N", 0.6856, 0.1593, 0.6435], ["N", 0.9382, 0.6928, 0.3481], ["O", 0.6375, 0.0731, 0.1787], ["O", 0.4336, 0.9543, 0.2487], ["Nb", 0.2345, 0.3402, 0.8208], ["O", 0.1061, 0.2389, 0.7705], ["Nb", 0.2311, 0.6217, 0.1817], ["Nb", 0.9661, 0.7447, 0.1829], ["O", 0.6248, 0.6403, 0.2179], ["N", 0.2739, 0.6636, 0.0083], ["Nb", 0.2588, 0.8935, 0.2195], ["O", 0.585, 0.7238, 0.413], ["N", 0.3133, 0.2184, 0.907], ["Nb", 0.2706, 0.1184, 0.048], ["O", 0.4225, 0.6017, 0.6489], ["O", 0.2863, 0.3799, 0.43], ["N", 0.878, 0.8473, 0.7238], ["O", 0.5222, 0.2291, 0.7926], ["O", 0.6985, 0.6445, 0.7024], ["O", 0.3507, 0.8166, 0.5718], ["O", 0.3705, 0.1717, 0.3678], ["Nb", 0.5089, 0.0403, 0.7535], ["Nb", 0.3824, 0.7513, 0.7287], ["Nb", 0.7896, 0.9947, 0.726], ["O", 0.6063, 0.5959, 0.0065], ["O", 0.1575, 0.003, 0.6454], ["N", 0.7995, 0.2605, 0.4039], ["O", 0.4058, 0.9164, 0.7781], ["O", 0.0579, 0.6005, 0.1174], ["N", 0.5478, 0.0517, 0.9206], ["N", 0.227, 0.7275, 0.7588], ["O", 0.9376, 0.5816, 0.5906], ["O", 0.5822, 0.1127, 0.404], ["N", 0.0922, 0.4631, 0.8985], ["Nb", 0.4228, 0.5694, 0.9813], ["Nb", 0.4733, 0.6531, 0.309], ["Nb", 0.7377, 0.6751, 0.3566], ["O", 0.2916, 0.9583, 0.0499], ["N", 0.3407, 0.7478, 0.2675], ["O", 0.9739, 0.2934, 0.5728], ["O", 0.4688, 0.4041, 0.992], ["O", 0.8295, 0.5025, 0.8895], ["N", 0.8031, 0.9978, 0.8887], ["O", 0.4124, 0.1091, 0.6208], ["Nb", 0.7118, 0.7285, 0.0793], ["Nb", 0.3311, 0.4962, 0.565], ["N", 0.1893, 0.1872, 0.5136], ["O", 0.1907, 0.5683, 0.5713], ["Nb", 0.7233, 0.1321, 0.4783], ["O", 0.4124, 0.5727, 0.1552], ["Nb", 0.2019, 0.8845, 0.5492], ["O", 0.4737, 0.6766, 0.8591], ["O", 0.7801, 0.7866, 0.2339], ["O", 0.0135, 0.0466, 0.4554], ["O", 0.2027, 0.0723, 0.2111], ["O", 0.9994, 0.4547, 0.4038]]}, "structure_after_r2scan": {"lattice_angstrom": [[11.284, 0.476, -0.001], [0.476, 11.324, 0.111], [-0.001, 0.111, 11.632]], "sites_fractional": [["Nb", 0.6722, 0.0156, 0.0242], ["Nb", 0.1634, 0.414, 0.3262], ["O", 0.9973, 0.6789, 0.8888], ["O", 0.7479, 0.7198, 0.9192], ["Nb", 0.6726, 0.5838, 0.8507], ["N", 0.2276, 0.9422, 0.3785], ["O", 0.7978, 0.0159, 0.4445], ["Nb", 0.9256, 0.8897, 0.4162], ["O", 0.7451, 0.4133, 0.6081], ["O", 0.8664, 0.6188, 0.1081], ["Nb", 0.5181, 0.2343, 0.963], ["N", 0.7822, 0.7963, 0.4927], ["O", 0.6277, 0.8566, 0.068], ["Nb", 0.9282, 0.8443, 0.8926], ["Nb", 0.3557, 0.2183, 0.5017], ["Nb", 0.8192, 0.7256, 0.6344], ["O", 0.8901, 0.8418, 0.0571], ["O", 0.7748, 0.5385, 0.4081], ["O", 0.0541, 0.9175, 0.8873], ["N", 0.227, 0.433, 0.1847], ["Nb", 0.6191, 0.3246, 0.6716], ["O", 0.1499, 0.2135, 0.0067], ["O", 0.9635, 0.3741, 0.0867], ["O", 0.4348, 0.539, 0.4221], ["N", 0.155, 0.5872, 0.3319], ["O", 0.6682, 0.1948, 0.0195], ["O", 0.6076, 0.986, 0.7169], ["N", 0.0556, 0.7987, 0.5137], ["Nb", 0.8531, 0.389, 0.4828], ["O", 0.4906, 0.3433, 0.5687], ["Nb", 0.9612, 0.5054, 0.9868], ["Nb", 0.4874, 0.095, 0.2533], ["N", 0.1333, 0.791, 0.1827], ["Nb", 0.1548, 0.1071, 0.3702], ["Nb", 0.038, 0.219, 0.1327], ["O", 0.9538, 0.9164, 0.2666], ["O", 0.0711, 0.2619, 0.2976], ["O", 0.921, 0.0934, 0.7035], ["N", 0.4155, 0.178, 0.1126], ["Nb", 0.1738, 0.6174, 0.9071], ["Nb", 0.0467, 0.6259, 0.4672], ["O", 0.6185, 0.4417, 0.7944], ["N", 0.2893, 0.375, 0.682], ["O", 0.3121, 0.4858, 0.8913], ["Nb", 0.0562, 0.1532, 0.6422], ["O", 0.927, 0.1277, 0.1146], ["N", 0.7032, 0.174, 0.6217], ["N", 0.9374, 0.7075, 0.3491], ["O", 0.6377, 0.0587, 0.1932], ["O", 0.4314, 0.9543, 0.2542], ["Nb", 0.2313, 0.3359, 0.8225], ["O", 0.1144, 0.236, 0.7622], ["Nb", 0.2365, 0.61, 0.1816], ["Nb", 0.9686, 0.75, 0.1804], ["O", 0.6356, 0.6275, 0.2234], ["N", 0.2902, 0.6648, 0.0176], ["Nb", 0.2599, 0.8864, 0.214], ["O", 0.5742, 0.7314, 0.4038], ["N", 0.3457, 0.1855, 0.8794], ["Nb", 0.2941, 0.1109, 0.0283], ["O", 0.4286, 0.5968, 0.6503], ["O", 0.295, 0.378, 0.4367], ["N", 0.8602, 0.8601, 0.7209], ["O", 0.5558, 0.2261, 0.7963], ["O", 0.6865, 0.6622, 0.7038], ["O", 0.329, 0.8082, 0.5832], ["O", 0.3306, 0.1579, 0.3497], ["Nb", 0.4626, 0.0475, 0.7765], ["Nb", 0.3722, 0.7404, 0.7376], ["Nb", 0.7763, 0.0169, 0.7345], ["O", 0.6093, 0.5858, 0.0139], ["O", 0.1558, 0.9992, 0.6536], ["N", 0.7819, 0.2832, 0.3908], ["O", 0.3919, 0.9058, 0.7846], ["O", 0.0786, 0.6107, 0.0805], ["N", 0.5324, 0.0395, 0.9416], ["N", 0.2239, 0.7075, 0.7781], ["O", 0.936, 0.6019, 0.5986], ["O", 0.542, 0.1566, 0.407], ["N", 0.094, 0.4577, 0.8913], ["Nb", 0.4316, 0.5577, 0.9936], ["Nb", 0.4817, 0.6384, 0.3084], ["Nb", 0.7386, 0.6923, 0.3593], ["O", 0.2968, 0.947, 0.0563], ["N", 0.3462, 0.7377, 0.2587], ["O", 0.9665, 0.2771, 0.5619], ["O", 0.4855, 0.3896, 0.0008], ["O", 0.8231, 0.498, 0.8933], ["N", 0.7887, 0.9996, 0.8938], ["O", 0.4071, 0.1203, 0.6306], ["Nb", 0.7096, 0.7089, 0.0837], ["Nb", 0.3453, 0.4949, 0.5676], ["N", 0.1956, 0.1824, 0.5169], ["O", 0.2009, 0.5817, 0.5505], ["Nb", 0.7064, 0.1567, 0.4585], ["O", 0.4237, 0.5495, 0.1638], ["Nb", 0.1884, 0.8916, 0.5357], ["O", 0.4852, 0.657, 0.8547], ["O", 0.7738, 0.7853, 0.226], ["O", 0.0301, 0.0368, 0.4613], ["O", 0.1742, 0.0828, 0.1965], ["O", 0.0031, 0.4605, 0.4241]]}, "run_times": ["r²SCAN and HSE06 on the channel's crystal in our DFT code (8 atoms): 8 s on 16 vCPUs (Intel Xeon).", "melt and quench of the insulator on the channel with PET-MAD, 10 runs (277 atoms): 1,302 to 1,869 s each on 16 vCPUs (AMD EPYC).", "r²SCAN relaxation of the stack in our DFT code, 10 runs (373 atoms): 352 to 1,340 s each on 16 vCPUs (AMD EPYC, Intel Xeon).", "melt, quench and vibrations of the glass with PET-MAD, on its energy's gradient, 6 runs (102 atoms): 2,019 to 2,619 s each on 4 vCPUs (Intel Xeon).", "r²SCAN relaxation of the glass in our DFT code, 6 runs (102 atoms): 209 to 854 s each on 16 vCPUs (AMD EPYC, Intel Xeon).", "levels of the glass in our DFT code, once with HSE06 and twice with dielectric-dependent PBE0, 6 runs (102 atoms): 302 to 811 s each on 16 vCPUs (AMD EPYC, Intel Xeon)."]}